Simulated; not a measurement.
{"material": "P6₃/mmc Ta₃AlC₂(0001) on C2/m Ni₃Sn₄(100)", "family": "joints between two conductors", "design": {"substrate": "Ni3Sn4", "film": "Ta3AlC2", "fit": 1}, "method": "One abrupt interface between two stoichiometric slabs in vacuum, at 0 K, with the film strained to the substrate. Indices are on the axes of each space group's standard setting. Each crystal was relaxed beforehand in r²SCAN+rVV10 in VASP. The learned potential PET-MAD ranked its faces and endings, and with D3 chose the arrangement, and but for magnetic metals and some other magnets set the film's thinning and inner displacements and each slab's far face, which DFT holds as they are. r²SCAN+rVV10 in our DFT code (PAW, 480 eV, dipole correction) relaxed up to 6 Å on each side of the interface, and the same atoms of each slab alone, for up to three pairs of endings. The values are those of the pair with the highest work of separation less the cost of its two cuts, which is the potential's less what the bare slabs gain in DFT. That pair's bare substrate is then looked up in a table, made once beforehand, of the slabs that this library's calculations relaxed for the same cut of that face. The lowest in the same cell and on the same k-mesh is taken, unless one on another mesh, or in a smaller cell that tiles this one, is clearly lower. Any with more paired anions is passed over. The table's slab is run as it stands, in this cell and on this k-mesh, and here it's 0.48 J/m² lower than the search's own. So the work of separation, the substrate's bare levels and the contact potential are that slab's. The bare film is the search's own, and may not be its lowest.", "check_against_measurements": {"summary": "The works were compared with published values for 30 pairs. The 6 pairs of solid elements, whose values rest on estimated surface energies, were 0.27 J/m² off (root mean square), but the 24 of a metal on a carbide, nitride or boride, mostly measured as liquid drops and then raised by 28% (the median by which the solid metals' calculated surface energies exceed their liquids' measured surface tensions), were 1.3 J/m² too high on average, and their differences hardly beat predicting none (1.15 against 1.26 J/m²). The work functions of 41 faces, nearly all of elements, were 0.31 eV off, and 0.11 eV too low on average. Works between other compounds, and the distance, are unchecked. About a fifth of the library was added after this comparison: most of its magnets, ordered alloys and semimetals, every crystal of over 24 atoms, and those with Pr, Nd or a noble gas.", "properties": {"work of separation": {"bar": "missed, with an error in a change of 1.18 J/m², against a bar of 0.45 and 1.44 for predicting no change", "least_change_taken_as_resolved": "1.45 J/m²"}, "contact potential": {"bar": "missed, with an error in a change of 0.41 eV, against a bar of 0.30 and 0.82 for predicting no change", "least_change_taken_as_resolved": "0.45 eV"}}}, "warnings": ["Nothing tests how far the two crystals would react in time, or whether this interface could be grown. Other faces, endings or oxygen contents can give very different values."], "caution": "Some of these results are doubtful; see the notes after them.", "substrate": {"formula": "Ni3Sn4", "space_group": "C2/m", "lattice_lengths_A": [12.135, 4.041, 5.201], "face": "(100)", "cells_in_the_ending": 1, "outer_planes_before_relaxing": "Ni, Sn at 0.8 Å, Sn at 2.0 Å, Ni at 2.5 Å", "on_the_relaxed_bare_face": "each element's outermost atom lies at a depth of 0.0 Å for Ni and 0.1 Å for Sn", "bare_work_function_eV": 4.52}, "film": {"formula": "Ta3AlC2", "space_group": "P6_3/mmc", "lattice_lengths_A": [3.081, 3.081, 19.154], "face": "(0001)", "cells_in_the_ending": 1, "outer_planes_before_relaxing": "Ta, C at 1.3 Å, Ta at 2.6 Å", "on_the_relaxed_bare_face": "each element's outermost atom lies at a depth of 0.0 Å for Ta, 1.2 Å for C and 7.5 Å for Al", "note": "The lattice lengths are the unstrained crystal's, and the bare levels the strained film's.", "bare_work_function_eV": 5.06}, "fit": "8 cells of Ta₃AlC₂(0001) on 3 of Ni₃Sn₄(100), with [1-100] along [001], in 63.0 Å² and 138 atoms; the film is strained by −1.7% and −2.6% in the plane and +1.8% along its normal", "values": {"work_of_separation_J_per_m2": 3.41, "shortest_distance_across_A": 2.43, "contact_potential_eV": 0.54}, "standard_errors": {}, "definitions": {"work_of_separation_J_per_m2": "The energy to part the interface into two relaxed slabs, with the film still strained.", "shortest_distance_across_A": "The shortest distance between an atom of the substrate and one of the film.", "contact_potential_eV": "The film's work function less the substrate's, on the bare faces that join."}, "search": ["the learned potential PET-MAD, with D3's dispersion, relaxed 96 placings of 6 pairs of endings, and has a work of separation of 4.31 J/m² for this one, against its own bare slabs", "Ni₃Sn₄ ends, before relaxing and in one cell of its face, in Ni, Sn at 0.8 Å, Sn at 2.0 Å, Ni at 2.5 Å", "Ta₃AlC₂ ends, before relaxing and in one cell of its face, in Ta, C at 1.3 Å, Ta at 2.6 Å"], "other_endings": ["with Ni₃Sn₄ ending in Sn, Ni at 0.5 Å, Ni at 1.3 Å, Sn at 1.8 Å, the search's own cells rank 0.35 J/m² behind in the same DFT, and that pair was taken no further", "with Ni₃Sn₄ ending in Sn, Ni at 0.8 Å, Sn at 1.7 Å, Sn at 2.9 Å, the search's own cells rank 0.44 J/m² behind in the same DFT, and that pair was taken no further"], "bonding": "shortest distance across 2.43 Å (Ta–Ni, the film's atom first); contacts within 1.17 times their covalent radii and 0.7 Å of both atoms' shortest: Ta–Ni 14.3 per nm² at 2.43–3.01 Å, Ta–Sn 4.8 per nm² at 2.74–2.85 Å", "structure": {"cell_A": [[0.0, 5.201, 0.0], [-12.122, 0.0, 0.0], [0.0, 0.0, 43.2]], "symbols": "Sn Sn Ni Ni Sn Sn Ni Sn Sn Ni Ni Sn Sn Ni Sn Sn Ni Ni Sn Sn Ni Sn Sn Ni Ni Sn Sn Ni Sn Sn Ni Ni Sn Sn Ni Sn Sn Ni Ni Sn Sn Ni Al Ta C Ta C Ta Al Ta C Ta C Ta Al Ta C Ta C Ta Al Ta C Ta C Ta Al Ta C Ta C Ta Al Ta C Ta C Ta Al Ta C Ta C Ta Al Ta C Ta C Ta Al Ta C Ta C Ta Al Ta C Ta C Ta Al Ta C Ta C Ta Al Ta C Ta C Ta Al Ta C Ta C Ta Al Ta C Ta C Ta Al Ta C Ta C Ta Al Ta C Ta C Ta", "substrate_atoms": 42, "positions_from_the_learned_potential_A": [[-6.06, 0.59, 6.76], [-8.09, 3.58, 7.7], [-8.08, 1.03, 8.48], [-6.06, 4.71, 9.21], [-6.06, 2.15, 9.66], [-8.08, 4.99, 10.83], [-6.06, 3.62, 11.71], [-4.04, 2.24, 12.54], [-6.06, 5.14, 13.69], [-6.06, 2.59, 14.22], [-4.02, 1.07, 14.91], [-8.09, 3.65, 15.6], [-6.07, 1.45, 16.53], [-8.12, 0.14, 17.38], [-2.02, 0.59, 6.76], [-4.04, 3.58, 7.7], [-4.04, 1.03, 8.48], [-2.02, 4.71, 9.21], [-2.02, 2.15, 9.66], [-4.04, 4.99, 10.83], [-2.02, 3.62, 11.71], [-12.12, 2.21, 12.54], [-2.05, 5.13, 13.7], [-2.02, 2.54, 14.27], [-12.12, 1.01, 14.97], [-4.04, 3.66, 15.61], [-1.89, 1.54, 16.74], [-3.98, 0.17, 17.37], [-10.1, 0.59, 6.76], [-0.0, 3.58, 7.7], [-0.0, 1.03, 8.48], [-10.1, 4.71, 9.21], [-10.1, 2.15, 9.66], [-0.0, 4.99, 10.83], [-10.1, 3.62, 11.71], [-8.09, 2.23, 12.54], [-10.08, 5.13, 13.69], [-10.1, 2.54, 14.27], [-8.1, 1.06, 14.92], [-12.11, 3.63, 15.45], [-10.21, 1.52, 16.76], [-0.0, 5.08, 17.36], [-4.49, 2.2, 36.44], [-4.49, 3.94, 34.22], [-6.0, 3.08, 32.93], [-4.49, 2.22, 31.61], [-4.49, 3.96, 30.28], [-6.0, 3.09, 28.98], [-4.49, 2.23, 26.73], [-6.0, 3.09, 24.48], [-4.48, 3.95, 23.19], [-4.47, 2.21, 21.86], [-6.0, 3.03, 20.56], [-4.51, 3.91, 19.29], [-7.52, 2.2, 36.44], [-7.52, 3.94, 34.22], [-9.03, 3.08, 32.93], [-7.52, 2.22, 31.61], [-7.52, 3.96, 30.28], [-9.03, 3.09, 28.98], [-7.52, 2.23, 26.73], [-9.03, 3.09, 24.48], [-7.52, 3.95, 23.19], [-7.53, 2.21, 21.86], [-9.04, 3.11, 20.52], [-7.5, 3.91, 19.28], [-6.0, 4.8, 36.44], [-6.0, 1.34, 34.22], [-7.52, 0.48, 32.93], [-6.0, 4.82, 31.61], [-6.0, 1.36, 30.28], [-7.52, 0.49, 28.98], [-6.0, 4.83, 26.73], [-7.52, 0.49, 24.48], [-6.0, 1.35, 23.18], [-6.0, 4.79, 21.88], [-7.51, 0.44, 20.57], [-6.0, 1.29, 19.26], [-10.55, 2.2, 36.44], [-10.55, 3.94, 34.22], [-12.06, 3.08, 32.93], [-10.55, 2.22, 31.61], [-10.55, 3.96, 30.28], [-12.06, 3.09, 28.98], [-10.55, 2.23, 26.73], [-12.06, 3.09, 24.48], [-10.55, 3.95, 23.19], [-10.55, 2.24, 21.83], [-12.06, 3.13, 20.48], [-10.53, 3.95, 19.12], [-9.03, 4.8, 36.44], [-9.04, 1.34, 34.22], [-10.55, 0.48, 32.93], [-9.03, 4.82, 31.61], [-9.03, 1.36, 30.28], [-10.55, 0.49, 28.98], [-9.03, 4.83, 26.73], [-10.55, 0.49, 24.48], [-9.04, 1.36, 23.19], [-9.05, 4.82, 21.86], [-10.55, 0.47, 20.5], [-9.02, 1.36, 19.34], [-1.46, 2.2, 36.44], [-1.46, 3.94, 34.22], [-2.97, 3.08, 32.93], [-1.46, 2.22, 31.61], [-1.46, 3.96, 30.28], [-2.97, 3.09, 28.98], [-1.46, 2.23, 26.73], [-2.97, 3.09, 24.48], [-1.44, 3.95, 23.19], [-1.45, 2.23, 21.84], [-2.96, 3.11, 20.53], [-1.47, 3.94, 19.14], [-12.06, 4.8, 36.44], [-12.07, 1.34, 34.22], [-1.46, 0.48, 32.93], [-12.06, 4.82, 31.61], [-12.06, 1.36, 30.28], [-1.46, 0.49, 28.98], [-12.06, 4.83, 26.73], [-1.46, 0.49, 24.48], [-12.06, 1.36, 23.18], [-12.06, 4.83, 21.83], [-1.45, 0.47, 20.5], [-12.06, 1.38, 19.28], [-2.97, 4.8, 36.44], [-2.97, 1.34, 34.22], [-4.49, 0.48, 32.93], [-2.97, 4.82, 31.61], [-2.97, 1.36, 30.28], [-4.49, 0.49, 28.98], [-2.97, 4.83, 26.73], [-4.49, 0.49, 24.48], [-2.96, 1.36, 23.19], [-2.95, 4.81, 21.87], [-4.49, 0.44, 20.57], [-2.99, 1.35, 19.33]], "relaxed_positions_A": [[-6.06, 0.59, 6.76], [-8.09, 3.58, 7.7], [-8.08, 1.03, 8.48], [-6.06, 4.71, 9.21], [-6.06, 2.15, 9.66], [-8.08, 4.99, 10.83], [-6.06, 3.62, 11.71], [-4.04, 2.23, 12.55], [-6.06, 5.16, 13.73], [-6.06, 2.61, 14.21], [-4.03, 1.11, 14.93], [-8.12, 3.7, 15.62], [-6.06, 1.65, 16.6], [-8.05, 0.21, 17.38], [-2.02, 0.59, 6.76], [-4.04, 3.58, 7.7], [-4.04, 1.03, 8.48], [-2.02, 4.71, 9.21], [-2.02, 2.15, 9.66], [-4.04, 4.99, 10.83], [-2.02, 3.62, 11.71], [-12.12, 2.21, 12.55], [-2.03, 5.15, 13.7], [-2.02, 2.57, 14.25], [-12.11, 1.01, 14.98], [-4.0, 3.71, 15.63], [-1.9, 1.49, 16.72], [-4.05, 0.24, 17.38], [-10.1, 0.59, 6.76], [-0.0, 3.58, 7.7], [-0.0, 1.03, 8.48], [-10.1, 4.71, 9.21], [-10.1, 2.15, 9.66], [-0.0, 4.99, 10.83], [-10.1, 3.62, 11.71], [-8.08, 2.23, 12.55], [-10.08, 5.15, 13.7], [-10.09, 2.56, 14.25], [-8.09, 1.1, 14.93], [-12.12, 3.62, 15.47], [-10.19, 1.48, 16.72], [0.01, 5.04, 17.41], [-4.5, 2.18, 36.46], [-4.5, 3.93, 34.24], [-6.01, 3.07, 32.96], [-4.5, 2.2, 31.63], [-4.5, 3.94, 30.3], [-6.01, 3.08, 29.0], [-4.5, 2.21, 26.75], [-6.01, 3.08, 24.5], [-4.49, 3.94, 23.22], [-4.5, 2.21, 21.88], [-6.01, 3.05, 20.57], [-4.51, 3.91, 19.27], [-7.53, 2.18, 36.46], [-7.53, 3.93, 34.24], [-9.04, 3.07, 32.96], [-7.53, 2.2, 31.63], [-7.53, 3.94, 30.3], [-9.04, 3.08, 29.0], [-7.53, 2.21, 26.75], [-9.04, 3.08, 24.5], [-7.53, 3.94, 23.22], [-7.53, 2.21, 21.88], [-9.04, 3.09, 20.55], [-7.51, 3.9, 19.27], [-6.02, 4.79, 36.46], [-6.02, 1.33, 34.24], [-7.53, 0.47, 32.96], [-6.01, 4.8, 31.63], [-6.01, 1.34, 30.3], [-7.53, 0.48, 29.0], [-6.01, 4.82, 26.75], [-7.53, 0.48, 24.5], [-6.01, 1.34, 23.21], [-6.01, 4.79, 21.89], [-7.53, 0.44, 20.58], [-6.01, 1.29, 19.31], [-10.56, 2.18, 36.46], [-10.56, 3.93, 34.24], [-12.08, 3.07, 32.96], [-10.56, 2.2, 31.63], [-10.56, 3.94, 30.3], [-12.07, 3.08, 29.0], [-10.56, 2.21, 26.75], [-12.07, 3.08, 24.5], [-10.57, 3.95, 23.21], [-10.56, 2.22, 21.87], [-12.07, 3.11, 20.53], [-10.56, 3.93, 19.19], [-9.05, 4.79, 36.46], [-9.05, 1.33, 34.24], [-10.56, 0.47, 32.96], [-9.04, 4.8, 31.63], [-9.04, 1.34, 30.3], [-10.56, 0.48, 29.0], [-9.04, 4.82, 26.75], [-10.56, 0.48, 24.5], [-9.05, 1.34, 23.21], [-9.05, 4.81, 21.88], [-10.56, 0.47, 20.53], [-9.04, 1.35, 19.33], [-1.47, 2.18, 36.46], [-1.47, 3.93, 34.24], [-2.98, 3.07, 32.96], [-1.47, 2.2, 31.63], [-1.47, 3.94, 30.3], [-2.98, 3.08, 29.0], [-1.47, 2.21, 26.75], [-2.98, 3.08, 24.5], [-1.46, 3.95, 23.21], [-1.46, 2.22, 21.88], [-2.99, 3.09, 20.55], [-1.47, 3.93, 19.2], [-12.08, 4.79, 36.46], [-12.08, 1.33, 34.24], [-1.47, 0.47, 32.96], [-12.07, 4.8, 31.63], [-12.07, 1.34, 30.3], [-1.47, 0.48, 29.0], [-12.07, 4.82, 26.75], [-1.47, 0.48, 24.5], [-12.07, 1.35, 23.2], [-12.07, 4.82, 21.83], [-1.47, 0.47, 20.53], [-12.07, 1.38, 19.29], [-2.98, 4.79, 36.46], [-2.99, 1.33, 34.24], [-4.5, 0.47, 32.96], [-2.98, 4.8, 31.63], [-2.98, 1.34, 30.3], [-4.5, 0.48, 29.0], [-2.98, 4.82, 26.75], [-4.5, 0.48, 24.5], [-2.97, 1.34, 23.21], [-2.98, 4.81, 21.88], [-4.5, 0.44, 20.58], [-2.99, 1.34, 19.33]], "largest_force_eV_per_A": 0.052}, "notes_on_the_results": {"warnings": ["Alone, the slab of Ni₃Sn₄ has rearranged, moving an atom of Ni by 2.5 Å. Its bare levels are that slab's, and the work is measured against it.", "The method joins the film to the table's slab again only where under 0.5 J/m² of work is left, so this joined cell is the search's own, and may not be the lowest. A lower one would have a higher work, and could have another line-up and dipole.", "The comparison with measurements had each search's own bare slabs and joined cell, so it doesn't test a work that is found this way."]}, "run_times": ["structure search with the learned potential PET-MAD and D3 (138 atoms): 404 s on 16 vCPUs (AMD EPYC).", "r²SCAN+rVV10 relaxation of a slab in our DFT code, 7 runs (42 to 138 atoms): 74 to 1,213 s each on 16 vCPUs (AMD EPYC, Intel Xeon).", "r²SCAN+rVV10 single point of a slab in our DFT code, 7 runs (42 to 138 atoms): 54 to 439 s each on 16 vCPUs (AMD EPYC, Intel Xeon).", "r²SCAN+rVV10 single point of the table's slab in our DFT code (42 atoms): 65 s on 16 vCPUs (AMD EPYC)."]}